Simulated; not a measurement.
{"formula": "Nb6FeIr", "space_group": "Pm-3", "property": "magnetocrystalline anisotropy and orbital moments", "method": {"name": "r²SCAN with spin–orbit coupling, by second variation with a local stand-in for r²SCAN's exchange–correlation kernel in the spins' response", "program": "dft", "known_error": "We haven't tested its orbital moments against measurements."}, "notes": ["In the calculated order, spins are opposed in all of the Fe–Fe pairs at 5.13 Å and in none at 7.25 Å. The real crystal's pattern can be another.", "Orbital moments are means over a site's atoms, within atomic spheres, in second variation, and positive where parallel to the atom's spin.", "The finest k-mesh has 125 points, with 151 empty bands and a smearing of 0.1 eV.", "The remaining notes are on the crystal's structure and ground state.", "r²SCAN puts the magnetic metals Cr, Fe and Co too low in energy beside many of their compounds, so one that has been made can seem unstable, most of all where that element is among its competing phases.", "r²SCAN can give a metal moments that are too large, or that the real one lacks, and can choose the wrong order."], "values": {"anisotropy_constant_MJ_per_m3": null, "orbital_moments_μB": {"spins along a": {"Fe": 0.06}}}, "structure": {"cell": {"a": 5.129}, "sites": [["Nb", "6f", 0.2492, 0, 0.5], ["Fe", "1a", 0, 0, 0], ["Ir", "1b", 0.5, 0.5, 0.5]], "relaxed_in": "r²SCAN", "starting_structure": "a calculated one, made by putting other elements into a structure from the Materials Project or the Crystallography Open Database and relaxing it with the learned potential PET-OMat"}, "ground_state": {"method": "r²SCAN", "program": "dft", "energy_above_hull_meV_per_atom": 11, "magnetic_order": "antiferromagnetic"}, "notes_on_the_results": {"notes": ["Spin–orbit coupling is added to the collinear state by second variation. In r²SCAN the spin moments within atomic spheres are Fe ±2.67 μB.", "The crystal and its order are cubic, so to second order in the coupling no direction is favoured. The fourth-order constant that is left isn't calculated. In a metal it is usually some hundredths of a MJ/m³, but can be much more where an atom has a large orbital moment."]}, "run_times": {"this_property": ["r²SCAN single point with force-theorem magnetic anisotropy (16 atoms, 5×5×5 k-mesh, spin-polarised): 27 s on 16 vCPUs (AMD EPYC)."]}}